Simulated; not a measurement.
{"property": "adsorption energy", "adsorbate": "Cl", "adsorbate_name": "chlorine atom", "adsorbate_formula": "Cl", "surface": "dried amorphous SiO₂, with strained, exposed Si and 1.4 free OH per nm²", "series": ["Adsorption of single atoms on dried amorphous SiO₂, with strained, exposed Si and 1.4 free OH per nm², changing the element", "Adsorption of Cl on amorphous SiO₂, changing how the surface is ended"], "definition": "The energy of the slab with one adsorbate, less those of the relaxed clean slab and the free adsorbate, so that a negative one means binding. It has no zero-point, thermal or spin–orbit term.", "method": "Plane-wave PAW DFT, with a dipole correction and Gaussian smearing of 0.01 eV, extrapolated to none. r²SCAN+rVV10 relaxed the slabs at a cutoff of 570 eV with the Γ point. rev-vdW-DF2, RPBE-D3, HSE06-D3 and ωB97M-V are self-consistent single points on those structures, at 510 eV (570 for ωB97M-V). D3 is the dftd3 library's, with zero damping for RPBE and Becke–Johnson damping for HSE06. The free adsorbate is in a box, at Γ. The DFT code's cutoffs are the middle of a smooth edge, and its single points have its search for lower electronic states. Its runs with the adsorbate are spin-polarised, with the total moment held.", "slab": "The slab was cut from a glass that the learned potential PET-MAD-S 1.6 quenched from the melt, and that r²SCAN+rVV10 relaxed to zero stress. Its lower part is held, and the cut bonds there are capped with H or OH. That potential chose which silanols to condense, and annealed the top, and r²SCAN+rVV10 then chose among several forms. Its cell has 58 O, 29 Si and 8 H, and one adsorbate on one side, which is 0.69 per nm².", "search": "The learned potential PET-MAD with D3 proposed poses from 64 starts and 8 further moves. DFT took a few steps in 7 trials, and went on to relax 3. The search didn't look for reactions with the surface or for sites beneath it, which may lie lower. Starts were put in contact, so a barrier may lie between the gas and a structure here.", "known_errors": "Against 14 measured energies of small molecules on hydroxylated silica, r²SCAN+rVV10 failed our check. It missed them by 0.51 eV on average (95% of their mean), mostly binding too strongly, and changes between like cases by 0.30 eV (326%). The other methods' errors in the energies were 83% in rev-vdW-DF2, 78% in RPBE-D3, 101% in HSE06-D3 and 93% in ωB97M-V. All but one of those cases set a powder against the best site of a small patch of glass, which has deep hollows and strained Si. They leave out additions across a Si–O bond, by a rule made after the first results. On quartz, the one crystal, r²SCAN+rVV10's error was 5%. None of those adsorbates had Cl. In 76 adsorptions of molecules on silicon and, less often, its oxide and nitride, mostly weak ones, the mean differences from our values corrected to CCSD(T) were 8% (0.05 eV) for r²SCAN+rVV10, 10% for rev-vdW-DF2, 12% for ωB97M-V, 15% for RPBE-D3 and 17% for HSE06-D3. In 70 random cases, two searches that were at least as thorough as this one differed by over 0.05 eV in five (by up to 1.2 eV, or about 50%), and in a sixth only one of them found a minimum with the molecule whole. So a lower structure is missed in a few per cent or more. In 25 cases, 1.3 to 2 times the area moved the energy by 0.02 eV on average (1%), and 0.19 at most. In 27 cases on nine crystalline faces, a slab half as thick again moved it by 0.01 eV on average (1%) and 0.08 at most, but on rutile TiO₂(110) the thickness moved it by up to 0.3 eV (12%). ", "notes": ["This is one patch of 1.5 nm² of one glass, whose sites differ from each other and from other patches'. It has strained small rings, and hollows about 5 Å deep. Its two silanols are a vicinal pair, with no hydrogen bond. One top Si is strongly flattened, and may be unusually reactive.", "The energies here count from a higher, metastable form."], "adsorption_energy_eV": {"r²SCAN+rVV10": -1.11, "rev-vdW-DF2": -1.16, "RPBE-D3": -1.11, "HSE06-D3": -0.84, "ωB97M-V": -0.52}, "the_same_from_half_of_Cl2_eV": {"r²SCAN+rVV10": 0.2, "rev-vdW-DF2": 0.26, "RPBE-D3": 0.19, "HSE06-D3": 0.47, "ωB97M-V": 0.73}, "in_r²SCAN+rVV10": {"geometry": {"about": "A bond here is a distance within 0.4 Å of the sum of two covalent radii, or 0.3 Å with H.", "binding": "It is bonded to 1 Si of the surface.", "bonds_to_the_surface": {"adsorbate Cl to surface Si (which had bonds to 4 O)": {"ang": [2.06], "bond_index_ICOBI": [0.84]}}, "height_of_its_lowest_Cl_over_the_outermost_O_ang": 0.68, "largest_move_in_the_slab_but_for_H_ang": {"O": 0.53}, "shortest_distance_to_its_periodic_images_ang": 12.04}, "parts_of_the_energy_eV": {"straining_the_slab": 2.68, "joining_the_two_in_those_shapes": -3.79}, "rVV10's_term_within_the_whole_eV": -0.11, "bader_charges_e": {"net_on_the_adsorbate's_atoms": -0.76, "at_its_closest_bonds_before_and_after": {"surface Si (which had bonds to 4 O)": [3.31, 3.3]}}, "shift_of_the_vacuum_level_on_adsorption_eV": 0.24, "moments_muB": {"free_adsorbate": 1.0, "clean_slab": 0.0, "slab_with_the_adsorbate": 1.0, "of_which_on_the_adsorbate_by_hirshfeld": 0.03, "largest_on_an_atom_of_the_slab": {"O": 0.44}}, "vibrations": {"about": "Harmonic and unscaled. The slab is fixed but for atoms bonded to the adsorbate (unless 6.5 or more times as heavy as their partner), so some modes are partly the slab's. The zero-point change is with all of it fixed. The adsorbed list has only modes with over 12% of their kinetic energy on the adsorbate. Modes against the surface are rough, and those under 100 cm⁻¹ aren't listed.", "rougher_modes_mostly_of_the_slab's_atom_that_also_stretch_the_bond": [{"per_cm": 479, "largest_share_of_one_Si–Cl_bond's_stretching": 0.17, "share_of_kinetic_energy_on_the_adsorbate": 0.09}], "change_of_zero_point_energy_on_adsorption_eV": 0.04}, "structure": {"about": "In Å, from the slab's nearest atom, with z along the outward normal.", "cell_ang": [[12.048, 0.0, 0.0], [-0.184, 12.041, 0.0], [0.0, 0.0, 27.0]], "adsorbate": ["Cl 0.77 -0.07 1.91"], "nearest_atoms_of_the_slab": ["Si 0.00 0.00 0.00", "O -0.69 1.61 0.23", "O 0.94 -1.23 -0.67", "O -1.54 -0.72 0.03", "O 0.91 1.16 -1.03", "Si 2.14 -1.70 -1.66", "Si -2.09 2.46 0.02", "Si -3.13 -0.31 -0.18", "O -3.18 1.27 0.40", "H 2.27 4.15 1.57"]}}, "orbital_levels_from_the_vacuum_eV": {"about": "A thin slab's edges differ from a thick crystal's, and may be those of either face. An empty level within 1.2 eV of the vacuum is left out.", "r²SCAN+rVV10": {"clean_slab_over_the_whole_zone": {"highest_filled": -8.0, "lowest_empty": -2.19}, "free_adsorbate": {"highest_filled": -8.41, "lowest_empty": -7.13}, "with_the_adsorbate_on_the_mesh": {"highest_filled": -8.0, "lowest_empty": -7.19, "shares_of_those_on_the_adsorbate": [0.68, 0.03]}}, "HSE06": {"clean_slab_over_the_whole_zone": {"highest_filled": -8.93, "lowest_empty": -2.01}, "free_adsorbate": {"highest_filled": -9.18, "lowest_empty": -6.64}, "with_the_adsorbate_on_the_mesh": {"highest_filled": -8.68, "lowest_empty": -6.84, "shares_of_those_on_the_adsorbate": [0.75, 0.01]}}}, "runs_below": "They are those on the slab with its adsorbate, and any that ran out of memory. The references' had like inputs, and are left out with their warnings. The first steps were stopped after six on purpose, which the DFT code can call a failure.", "run_times": ["search for poses with the learned potential PET-MAD-S 1.6.0 and D3 (96 atoms): 854 s on 16 vCPUs (AMD EPYC).", "r²SCAN+rVV10 first steps from several poses in the DFT code, 2 runs (96 atoms): 389 to 754 s each on 8 vCPUs (AMD EPYC).", "r²SCAN+rVV10 relaxation, 3 runs (96 atoms): 86 to 153 s each on 8 vCPUs (AMD EPYC).", "r²SCAN+rVV10 forces at displaced structures, for vibrations, in the DFT code, 2 runs (96 atoms): 563 to 598 s each on 8 vCPUs (AMD EPYC).", "r²SCAN+rVV10 single point (96 atoms): 326 s on 8 vCPUs (AMD EPYC).", "rev-vdW-DF2 and RPBE single points (96 atoms): 194 s on 8 vCPUs (AMD EPYC).", "HSE06 single point (96 atoms): 19 s on one H200.", "ωB97M-V single point (96 atoms): 40 s on one H200."]}